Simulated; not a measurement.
{"property": "binding of a point defect to a dislocation", "host": "GaAs", "host_structure": "zinc-blende", "dislocation": "Lomer edge dislocation", "burgers_vector": "1/2⟨110⟩, 4.01 Å long", "line": "⟨110⟩", "glide_plane": "{001}", "core": "As core", "form": "5/7 ring (rings as seen along the line)", "defect": "C in place of As", "series": ["Substitutes for As, and its vacancy, at the Lomer edge dislocation (As core) in GaAs, by defect", "C in place of As at the dislocations of GaAs, by dislocation"], "definition": "The defect's energy in the perfect crystal less that at its best place found at the core, each over the same cell without it, so that a positive value means attraction. The defect is defined by the atoms added and removed, and may take any shape. The main value has the Fermi level 47% of the way up each method's own gap, which is about as near to the middle as the clean cores stay neutral in HSE06, and on each side the charge that HSE06 makes stable there, among those found. The cores' own bands keep their filling.", "cell": "A periodic cell of 560 atoms, 16.0 Å long along the line, has two straight dislocations of opposite sign. Each lies 20 Å from the nearest other, and the cell was strained to cancel its mean stress, except along the line. The two cores are chemically unlike, and can carry opposite charges, which shifts each one's electrostatic potential. One dislocation takes the defect.", "method": "Plane-wave PAW DFT in our DFT code, at 0 K, with no vibrations or spin–orbit coupling. Every run has a cutoff of 330 eV (the middle of its fade, and below the program's default for many elements), with our DFT code's larger frozen core for As, and Gaussian smearing of 0.01 eV. r²SCAN relaxed the structures, at its own lattice. The values in HSE06 and a dielectric-dependent r²SCAN hybrid (8.6% exact exchange, which is 1/ε∞ in r²SCAN) are single points on those. Each supercell's energy follows our DFT code's search for lower electronic states, magnetic ones included. The reference is a perfect supercell of 576 atoms with the same length along the line. Forces are under 0.02 eV/Å, at the k-point (¼, ¼, ¼). Charged cells have Kumagai and Oba's correction, with r²SCAN's static permittivity (a mean of 13.7), and the two cells are aligned by the potential at the atoms farthest from the cores. A charge counts only where our own test finds its carriers bound to the defect, and not spread through the cell or along a core. A carrier that only a hybrid's own relaxation would trap is missed.", "search": "At the core the learned potential PET-MAD made 56 relaxations, from unlike sites and from random leaps. At each charge of the main search another learned potential relaxed 36 starts. DFT relaxed 10 structures: the lowest of those and some sites picked for their strain or bonding, and at other charges its own lowest and some with a bond opened. The perfect crystal was searched likewise, with 3 in DFT.", "known_errors": "This kind of calculation missed its small check against measurements. In Si, r²SCAN binds neutral O 44% and neutral B 90% more strongly than measured, and neutral Au 53% more weakly, though measurements average over sites. A weaker check of sites, mostly against images of nitride alloys, passed with 9 of 10: in eight cases in GaN, AlN and diamond (four from one experiment) r²SCAN puts the solute on the observed side of the core, as its size alone would, and in GaN it picks the dislocation that gathers more Al, but not the one that gathers more Mg. Binding energies in other hosts, and the charge levels, are unchecked. In 15 repeats, a cell with 1.8 times the atoms changed r²SCAN's binding by 0.025 eV (3%) on average, and by up to 0.08 eV (20%) for a charged dopant in GaAs. In 5, a longer line changed it by 0.016 eV (1%) on average. In 29 random cases, two searches from different seeds, one twice as wide and neither with exchanges of atoms, gave main values within 0.05 eV in 25. For a vacancy and an interstitial in SiC they differed by 0.6 and 0.7 eV (19 and 66%). In 6 cases the energy at some charge differed by over 0.1 eV, so the other charges and the levels are less sure. On 67 bindings in 14 semiconductors, r²SCAN in VASP differed by 0.024 eV (2%) on average, and at most by 0.18 eV (43%), for Cu in InP. That leaves out five in which VASP ended in another spin state, and those in which it gave no value. In 58 tests of r²SCAN, PBEsol and RPBE on small cells, these settings gave forces within 0.5% of those at 600 eV with the default cores.", "doubts": ["A charged defect's binding here includes the electrostatic potential of a charged line, which depends on the distance to the other core, and in a real crystal on its screening.", "Some of these results are doubtful; see the notes after them."], "charge": {"at_the_core": -1, "in_the_perfect_crystal": -1}, "binding_energy_eV": {"r²SCAN": 1.44, "HSE06": 1.47, "dielectric-dependent r²SCAN hybrid": 1.5}, "agreement": "All find attraction. They span 0.06 eV, or 4% of their mean size.", "by_charge": {"+1": {"r²SCAN at the core": "leaves holes in a band", "r²SCAN in the perfect crystal": "leaves holes in a band"}, "0": {"r²SCAN at the core": "leaves holes in a band", "r²SCAN in the perfect crystal": "leaves holes in a band"}, "−1": {"r²SCAN at the core": "4 Ga at 1.96–1.99 Å, 0.0 μB", "r²SCAN in the perfect crystal": "4 Ga at 2.04 Å, 0.0 μB", "binding_eV": {"r²SCAN": 1.44, "HSE06": 1.47}}}, "charge_levels": {"about": "Transitions between the charges that count, in eV above the perfect crystal's valence edge, so with no shallow, hydrogen-like ones. HSE06 has only the charges that r²SCAN makes stable in or near its gap, at the core or in the crystal. The core's are given only within the window in which the clean core stays neutral, as judged by the clean array's bands and by opening a bond to trap two carriers.", "r²SCAN": {"crystal's_gap": 0.96, "in_the_perfect_crystal": "none found", "window": [0.24, 0.37], "at_the_core": "none found", "binding_eV_with_the_Fermi_level_at_the_window's_ends": [1.44, 1.44]}, "HSE06": {"crystal's_gap": 1.36, "in_the_perfect_crystal": "none found", "window": [0.28, 0.69], "at_the_core": "none found", "binding_eV_with_the_Fermi_level_at_the_window's_ends": [1.47, 1.47]}}, "by_place": {"about": "r²SCAN's binding at each unlike place that it relaxed, with the charge −1 there and in the perfect crystal. ", "columns": ["x from the core's middle (Å)", "y", "the clean site's volume (% over the crystal's)", "nearest atoms", "binding (eV)"], "rows": [[0.0, 4.3, -10.4, "4 Ga at 1.96–1.99 Å", 1.44], [3.7, 4.0, -6.6, "4 Ga at 1.98–2.02 Å", 0.9], [1.2, 1.5, 4.2, "3 Ga + 1 As at 2.03–2.08 Å", 0.38], [-10.1, -7.8, -0.1, "4 Ga at 2.02–2.05 Å", 0.04, "between the dislocations"], [2.4, -2.0, 11.9, "4 Ga at 2.06–2.11 Å", -0.2]]}, "structures_in_r²SCAN": {"about": "Of the main states. Atoms are given in Å from the guest, with z along the line, and at the core y normal to {001}. The crystal's nearest neighbours are 2.45 Å apart. A Löwdin charge depends on its basis, and suits only a comparison of the two places.", "clean_core": {"period_ang": 4.01, "in_8.02_ang_of_line": {"rings_of_3_4_5_or_7_atoms": {"5": 4, "7": 4}, "atoms_without_their_four_usual_neighbours": {"As bonded to 1 As and 3 Ga": 4}}, "shortest_and_longest_bonds_ang": {"Ga–As": [2.36, 2.66], "As–As": [2.49, 2.49]}, "least_and_greatest_bond_angle_deg": [93, 127]}, "at_the_core": {"ang_from_the_core's_middle": 4.3, "side": "the extra half-plane's (compressed)", "clean_site's_Voronoi_volume_percent_over_the_crystal's": -10.4, "clean_site's_neighbours": {"Ga": 4}, "electron's_potential_energy_at_the_clean_site_over_the_far_atoms'_eV": 0.07, "nearest_atoms": "4 Ga at 1.96–1.99 Å", "ang_off_its_site": 0.08, "host_atoms_that_moved_over_0.3_bonds": 0, "Lowdin_charge_e": -0.8, "moment_added_to_the_cell_muB": 0.0, "charge_correction_eV": 0.04, "atoms": ["C 0.00 0.00 0.00", "Ga -1.52 -1.24 0.00", "Ga 1.52 -1.24 0.00", "Ga 0.00 1.13 1.64", "Ga 0.00 1.13 -1.64", "As 1.24 -2.78 1.96", "As -1.24 -2.78 -1.95", "As 1.24 -2.78 -1.96", "As -1.24 -2.78 1.96", "As -3.69 -0.25 0.00", "As 3.69 -0.25 0.00", "As -1.93 2.55 -1.96", "As 1.93 2.55 1.96", "As 1.93 2.55 -1.96", "As -1.93 2.55 1.96", "As 0.00 0.12 -3.89", "As 0.00 0.12 3.89"]}, "in_the_perfect_crystal": {"nearest_atoms": "4 Ga at 2.04 Å", "ang_off_its_site": 0.0, "host_atoms_that_moved_over_0.3_bonds": 0, "Lowdin_charge_e": -0.75, "moment_added_to_the_cell_muB": 0.0, "charge_correction_eV": 0.04, "atoms": ["C 0.00 0.00 0.00", "Ga 1.92 0.68 0.00", "Ga 0.00 -2.04 0.00", "Ga -0.96 0.68 1.67", "Ga -0.96 0.68 -1.67", "As 1.12 -3.19 1.94", "As 1.12 -3.19 -1.95", "As -2.24 -3.19 0.00", "As 3.38 0.01 1.94", "As -3.37 0.01 1.96", "As -1.13 3.18 1.96", "As 3.38 0.01 -1.94", "As 2.26 3.18 0.00", "As -3.37 0.01 -1.96", "As -1.13 3.18 -1.96", "As -0.01 0.01 3.91", "As -0.01 0.01 -3.92"]}}, "notes_on_the_results": {"doubts": ["In r²SCAN the clean cell would itself take up charge at that Fermi level, so the neutral line isn't the true reference there.", "So whatever happens over about 5 Å from a core may owe more to the cell than to a lone dislocation."]}, "run_times": ["r²SCAN relaxation of the host alone in the dipole's cell, with a search for lower electronic states, in our DFT code (560 atoms): 49 s on one H200.", "a search of a defect's sites and shapes, with the learned potential PET-MAD, 2 runs (560 to 576 atoms): 131 to 240 s each on 16 vCPUs (AMD EPYC).", "r²SCAN relaxation of the defect in the dipole's cell, with a search for lower electronic states, in our DFT code, 10 runs (560 atoms): 45 to 112 s each on one H100.", "relaxations with a learned potential, and not DFT, 6 runs (560 to 576 atoms): 4 to 6 s each on one shared H100.", "HSE06 single point of the defect in the dipole's cell, with a search for lower electronic states, in our DFT code (560 atoms): 89 s on one H100.", "HSE06 single point of the host alone in the dipole's cell, with a search for lower electronic states, in our DFT code (560 atoms): 83 s on one H200.", "r²SCAN relaxation of carriers that the clean core traps, in the dipole's cell, with a search for lower electronic states, in our DFT code (560 atoms): 52 s on one H100.", "r²SCAN relaxation of carriers that the clean core traps, in the dipole's cell, with a search for lower electronic states, in our DFT code (560 atoms): 59 s on one H200.", "dielectric-dependent r²SCAN hybrid single point of the defect in the dipole's cell, with a search for lower electronic states, in our DFT code (560 atoms): 120 s on one H100.", "dielectric-dependent r²SCAN hybrid single point of the host alone in the dipole's cell, with a search for lower electronic states, in our DFT code (560 atoms): 116 s on one H200.", "r²SCAN relaxation of the host alone in the perfect supercell, with a search for lower electronic states, in our DFT code (576 atoms): 41 s on one H100.", "r²SCAN relaxation of the defect in the perfect supercell, with a search for lower electronic states, in our DFT code, 3 runs (576 atoms): 49 to 56 s each on one H200.", "HSE06 single point of the defect in the perfect supercell, with a search for lower electronic states, in our DFT code (576 atoms): 93 s on one H200.", "HSE06 single point of the host alone in the perfect supercell, with a search for lower electronic states, in our DFT code (576 atoms): 87 s on one H200.", "dielectric-dependent r²SCAN hybrid single point of the defect in the perfect supercell, with a search for lower electronic states, in our DFT code (576 atoms): 117 s on one H200.", "dielectric-dependent r²SCAN hybrid single point of the host alone in the perfect supercell, with a search for lower electronic states, in our DFT code (576 atoms): 114 s on one H200."]}